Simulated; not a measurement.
{"formula": "K3NaCr2Br9", "space_group": "P-3m1", "property": "effective masses", "method": {"name": "r²SCAN+U+rVV10 without spin–orbit coupling or phonons, as the bare bands' conductivity masses, averaged over each edge's carriers at 300 K", "program": "The DFT code and BoltzTraP2 26.3.1", "known_error": "We have no test on magnets, whose masses depend strongly on the functional and the U."}, "notes": ["A carrier's mass is the harmonic mean over directions.", "The distance to the next band is the least at one k-point, among the states within 0.1 eV of the edge.", "The masses are averaged over magnetic domains.", "A density-of-states mass is that of one band with both spins which would hold as many carriers.", "The moments are held in their order, which a real crystal may have lost at 300 K. Another order, even of nearly the same energy, can halve or double a heavy mass.", "These masses can depend strongly on the U, and with the same U two codes differed by a quarter in one of our tests. Real carriers in such a crystal may hop as small polarons, which are left out.", "The remaining notes are on the crystal's structure and ground state.", "In our tests on five chlorides and bromides, the gap in r²SCAN with a U was up to 1.5 eV too narrow.", "r²SCAN+U+rVV10 can choose the wrong magnetic order, or give one to a crystal that really has none."], "caution": "Some of these results are doubtful; see the notes after them.", "values": {"electron_mass_mₑ": 0.59, "electron_masses_by_direction_mₑ": {"in the ab plane": 0.52, "along c": 0.78}, "electron_density_of_states_mass_mₑ": 0.59, "effective_density_of_conduction_states_at_300_K_per_cm3": 1.1e+19, "conduction_bottom_at": "L", "distance_to_the_next_conduction_band_of_its_spin_eV": 0.19, "distance_to_the_conduction_bottom_of_the_other_spin_eV": 2.34, "hole_mass_mₑ": 2.1, "hole_masses_by_direction_mₑ": {"in the ab plane": 1.9, "along c": 2.8}, "hole_density_of_states_mass_mₑ": 3.7, "effective_density_of_valence_states_at_300_K_per_cm3": 1.8e+20, "valence_top_at": "L", "distance_to_the_next_valence_band_of_its_spin_eV": 1.15, "distance_to_the_valence_top_of_the_other_spin_eV": 1.21}, "structure": {"cell": {"a": 7.432, "c": 9.195}, "sites": [["K", "1a", 0, 0, 0], ["K", "2d", "1/3", "2/3", 0.344], ["Na", "1b", 0, 0, 0.5], ["Cr", "2d", "1/3", "2/3", 0.8358], ["Br", "3e", 0.5, 0, 0], ["Br", "6i", 0.1724, 0.8276, 0.6813]], "relaxed_in": "r²SCAN+U+rVV10 (U = 1 eV on Cr)", "starting_structure": "a calculated one from the Alexandria database"}, "ground_state": {"method": "r²SCAN+U+rVV10", "program": "dft", "energy_above_hull_meV_per_atom": 55, "magnetic_order": "ferromagnetic", "kind_of_order_is_decided_in_this_method": false}, "notes_on_the_results": {"notes": ["The gap of these bands, 0.22 eV, is well under HSE06's, 0.43, but HSE06 can overstate the gaps of such compounds, so either may be the nearer.", "The real crystal may be a metal, without these band edges.", "The remaining notes are on the crystal's structure and ground state.", "The magnetic order is undecided, since an order that lay near or below parallel spins in rougher runs has no final run on this structure.", "A distortion to a lower symmetry strains the crystal by up to 1.1% and shifts atoms by up to 0.06 Å, which is averaged out in the structure that is given."]}, "run_times": {"this_property": ["r²SCAN+U+rVV10 single point with band energies, 5 runs (15 atoms, 100 k-points, spin-polarised): from 31 s (bands at 274 k-points) to 3.7 min (bands at 320 k-points) on 16 vCPUs, summing to 6.5 min.", "BoltzTraP2, band interpolation and Boltzmann transport (15 atoms, 3 bands, 579 irreducible k-points): 7 s on 4 vCPUs (AMD EPYC).", "Together these used 1.8 vCPU-hours."]}}